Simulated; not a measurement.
{"formula": "Ca3CrN3", "space_group": "Cmcm", "property": "infrared spectrum", "method": {"name": "r²SCAN, from the harmonic vibrations at Γ and the Born charges, with those charges from Berry phases, and with the electronic permittivity in HSE06", "program": "dft", "known_error": "In our tests of r²SCAN on 200 measured infrared and Raman lines of 41 crystals, half of the frequencies were within 1.6% and nine in ten within 7%, soft ones worst, but no intensity was compared with a measurement; none of those tests was on a magnet."}, "notes": ["In our tests HSE06's electronic permittivity was 5% below the measured one in MnO, and 7 to 25% below PBEsol+U's in four oxides.", "By symmetry, the optical modes are 7Ag + 7B1g + 2B2g + 5B3g, seen in Raman spectra alone; 4B1u + 6B2u + 6B3u, seen in infrared spectra alone; and 2Au, seen in neither.", "The lines are at their harmonic, transverse frequencies. Stability away from Γ wasn't calculated. Intensities are areas, averaged over directions and for a mole of the formula as it's written. A relative one has the largest as 100, and is null where symmetry forbids the line. Brackets give the direction of the field that is absorbed. Only the main shares of the kinetic energy are given. A line with no motion named may still stretch bonds.", "The remaining notes are on the crystal's structure and ground state.", "r²SCAN can choose the wrong magnetic order, or give one to a crystal that really has none."], "caution": "The crystal's structure or ground state is in some doubt; see the notes after the results.", "values": {"infrared_active_lines": 16, "strongest_line_cm-1": 722, "its_intensity_km_per_mol": 2190, "total_intensity_km_per_mol": 8410, "highest_polar_longitudinal_frequency_cm-1": 870, "lines": [{"frequency_cm-1": 91, "symmetry": "B1g", "relative_intensity": null, "raman_active": true, "kinetic_energy": "Ca 82%"}, {"frequency_cm-1": 148, "symmetry": "B3u (∥ a)", "relative_intensity": 5, "raman_active": false, "kinetic_energy": "Ca 86%"}, {"frequency_cm-1": 168, "symmetry": "B1g", "relative_intensity": null, "raman_active": true, "kinetic_energy": "Ca 73%, Cr 18%"}, {"frequency_cm-1": 172, "symmetry": "Ag", "relative_intensity": null, "raman_active": true, "kinetic_energy": "Ca 60%, Cr 26%"}, {"frequency_cm-1": 177, "symmetry": "B3g", "relative_intensity": null, "raman_active": true, "kinetic_energy": "Cr 60%, Ca 36%"}, {"frequency_cm-1": 180, "symmetry": "B2g", "relative_intensity": null, "raman_active": true, "kinetic_energy": "Ca 89%"}, {"frequency_cm-1": 189, "symmetry": "B1u (∥ c)", "relative_intensity": 2, "raman_active": false, "kinetic_energy": "Ca 82%"}, {"frequency_cm-1": 201, "symmetry": "B1g", "relative_intensity": null, "raman_active": true, "kinetic_energy": "Ca 75%, N 20%"}, {"frequency_cm-1": 202, "symmetry": "B3g", "relative_intensity": null, "raman_active": true, "kinetic_energy": "Ca 61%, Cr 24%"}, {"frequency_cm-1": 203, "symmetry": "B2u (∥ b)", "relative_intensity": 1, "raman_active": false, "kinetic_energy": "Ca 98%"}, {"frequency_cm-1": 207, "symmetry": "B3u (∥ a)", "relative_intensity": 44, "raman_active": false, "kinetic_energy": "Ca 65%, N 30%"}, {"frequency_cm-1": 209, "symmetry": "Au", "relative_intensity": null, "raman_active": false, "kinetic_energy": "Ca 92%"}, {"frequency_cm-1": 213, "symmetry": "Ag", "relative_intensity": null, "raman_active": true, "kinetic_energy": "Ca 69%, Cr 24%"}, {"frequency_cm-1": 218, "symmetry": "B1g", "relative_intensity": null, "raman_active": true, "kinetic_energy": "Ca 39%, Cr 34%, N 26%"}, {"frequency_cm-1": 219, "symmetry": "B2u (∥ b)", "relative_intensity": 30, "raman_active": false, "kinetic_energy": "Ca 52%, Cr 28%, N 20%"}, {"frequency_cm-1": 227, "symmetry": "B1u (∥ c)", "relative_intensity": 37, "raman_active": false, "kinetic_energy": "Cr 64%, Ca 35%"}, {"frequency_cm-1": 241, "symmetry": "Ag", "relative_intensity": null, "raman_active": true, "kinetic_energy": "Ca 69%, N 19%"}, {"frequency_cm-1": 278, "symmetry": "B3g", "relative_intensity": null, "raman_active": true, "kinetic_energy": "Ca 83%"}, {"frequency_cm-1": 278, "symmetry": "B3u (∥ a)", "relative_intensity": 0, "raman_active": false, "kinetic_energy": "Ca 69%, N 20%"}, {"frequency_cm-1": 287, "symmetry": "B2u (∥ b)", "relative_intensity": 7, "raman_active": false, "kinetic_energy": "Ca 90%"}, {"frequency_cm-1": 305, "symmetry": "B1u (∥ c)", "relative_intensity": 4, "raman_active": false, "kinetic_energy": "N 85%"}, {"frequency_cm-1": 307, "symmetry": "Ag", "relative_intensity": null, "raman_active": true, "kinetic_energy": "Ca 97%"}, {"frequency_cm-1": 307, "symmetry": "B3u (∥ a)", "relative_intensity": 6, "raman_active": false, "kinetic_energy": "N 70%, Ca 19%", "motion": "turns CrN₃ groups"}, {"frequency_cm-1": 308, "symmetry": "B3g", "relative_intensity": null, "raman_active": true, "kinetic_energy": "N 81%, Ca 19%", "motion": "turns CrN₃ groups"}, {"frequency_cm-1": 311, "symmetry": "B2g", "relative_intensity": null, "raman_active": true, "kinetic_energy": "N 89%", "motion": "turns CrN₃ groups"}, {"frequency_cm-1": 318, "symmetry": "B1g", "relative_intensity": null, "raman_active": true, "kinetic_energy": "N 74%, Ca 23%", "motion": "turns CrN₃ groups"}, {"frequency_cm-1": 322, "symmetry": "Au", "relative_intensity": null, "raman_active": false, "kinetic_energy": "N 92%", "motion": "turns CrN₃ groups"}, {"frequency_cm-1": 333, "symmetry": "B1u (∥ c)", "relative_intensity": 10, "raman_active": false, "kinetic_energy": "N 81%"}, {"frequency_cm-1": 348, "symmetry": "B2u (∥ b)", "relative_intensity": 0, "raman_active": false, "kinetic_energy": "N 82%", "motion": "bends CrN₃ groups"}, {"frequency_cm-1": 375, "symmetry": "B3g", "relative_intensity": null, "raman_active": true, "kinetic_energy": "N 92%", "motion": "bends CrN₃ groups"}, {"frequency_cm-1": 380, "symmetry": "Ag", "relative_intensity": null, "raman_active": true, "kinetic_energy": "N 87%", "motion": "bends CrN₃ groups"}, {"frequency_cm-1": 431, "symmetry": "B3u (∥ a)", "relative_intensity": 72, "raman_active": false, "kinetic_energy": "N 84%", "motion": "bends CrN₃ groups"}, {"frequency_cm-1": 457, "symmetry": "B1g", "relative_intensity": null, "raman_active": true, "kinetic_energy": "N 93%", "motion": "bends CrN₃ groups"}, {"frequency_cm-1": 642, "symmetry": "B2u (∥ b)", "relative_intensity": 45, "raman_active": false, "kinetic_energy": "N 75%, Cr 25%", "motion": "stretches Cr–N antisymmetrically"}, {"frequency_cm-1": 659, "symmetry": "B1g", "relative_intensity": null, "raman_active": true, "kinetic_energy": "N 65%, Cr 33%", "motion": "stretches Cr–N antisymmetrically"}, {"frequency_cm-1": 668, "symmetry": "Ag", "relative_intensity": null, "raman_active": true, "kinetic_energy": "N 74%, Cr 25%", "motion": "stretches Cr–N antisymmetrically"}, {"frequency_cm-1": 722, "symmetry": "B3u (∥ a)", "relative_intensity": 100, "raman_active": false, "kinetic_energy": "N 73%, Cr 26%", "motion": "stretches Cr–N antisymmetrically"}, {"frequency_cm-1": 780, "symmetry": "Ag", "relative_intensity": null, "raman_active": true, "kinetic_energy": "N 97%", "motion": "stretches Cr–N symmetrically"}, {"frequency_cm-1": 782, "symmetry": "B2u (∥ b)", "relative_intensity": 19, "raman_active": false, "kinetic_energy": "N 93%", "motion": "stretches Cr–N"}]}, "structure": {"cell": {"a": 8.437, "b": 10.201, "c": 5.018}, "sites": [["Ca", "4c", 0, 0.1078, 0.25], ["Ca", "8g", 0.2157, 0.3828, 0.25], ["Cr", "4c", 0, 0.6951, 0.25], ["N", "4c", 0, 0.8751, 0.25], ["N", "8g", 0.1914, 0.628, 0.25]], "relaxed_in": "r²SCAN", "starting_structure": "a measured one from the Crystallography Open Database"}, "ground_state": {"method": "r²SCAN", "program": "dft", "energy_above_hull_meV_per_atom": 0, "magnetic_order": "antiferromagnetic"}, "notes_on_the_results": {"notes": ["The Born charges, as means over directions and each element's atoms, are 2.49 for Ca, 0.59 for Cr and −2.69 for N.", "The remaining notes are on the crystal's structure and ground state.", "An estimate puts this formula's other structure higher. It rests on a stored DFT result in the DFT code's r²SCAN+rVV10, shifted by a fit to the scale of the DFT code's r²SCAN. Only the shift depends on a structure that a learned potential relaxed.", "Without a U, the gap in r²SCAN of a compound with moments on an open d shell can be several times too narrow."]}, "run_times": {"this_property": ["r²SCAN finite-difference Γ-point phonons with their ground state (14 atoms, 192 k-points, spin-polarised): 17 min on 16 vCPUs (AMD EPYC).", "r²SCAN single point with Berry-phase polarisation, 18 runs (14 atoms, 288 k-points, spin-polarised): 57 s to 2.4 min each on 16 vCPUs, summing to 29 min.", "HSE06 single point (14 atoms, 48 k-points, spin-polarised): 49 s on 16 vCPUs (AMD EPYC).", "HSE06 DFPT permittivity and Born charges with their ground state (14 atoms, 48 k-points, 288-point k-mesh for the field's response in a reduced basis, 12-point k-mesh for the exact exchange in that response, spin-polarised): 47 min on 32 vCPUs (AMD EPYC).", "Together these used 38 vCPU-hours."]}}